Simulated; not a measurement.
{"material": "amorphous Al₄₆Hf₂₄Si₁₇Zr₁₃ oxide", "family": "amorphous high-κ oxides", "design": {"base": "Al", "second": "Hf", "second_percent": 24, "third": "Zr", "third_percent": 13, "fourth": "Si", "fourth_percent": 17, "nitrogen": 0}, "nominal_atomic_percent": {"Al": 16.61, "Hf": 8.66, "O": 63.9, "Si": 6.14, "Zr": 4.69}, "method": "One cell of this glass, which learned potentials quenched from the melt and DFT then relaxed. One cell's values scatter about the glass's. Springs kept the hot anions from pairing. So fast a quench leaves more disorder than a real glass has, and the composition may really crystallise or unmix. VASP then calculated the cells in r²SCAN+rVV10 at one k-point, without spin. A cell counts as relaxed if no force is over 0.15 eV/Å. A learned potential proposes how the ions follow a strain or a field, and directions in which it slides are pinned. That can leave one cell's modulus a fifth too high. The moduli are Voigt's averages, an upper bound. Neighbours are counted within 1.32 times the cation's usual distance to its three nearest anions, and their means are over the cations. The mean bond length averages each kind of bond's median. The formation energy is from the elements' crystals and molecules, whose runs had their own cutoff and k-meshes, with no correction. The electrons' responses are plain r²SCAN's. The spectrum is of independent electrons on a finer mesh, with the empty bands raised by HSE06's shift. Tauc's line is fitted where α is 30,000 to 200,000 per cm, and no gap is given where it ends well below the cells' lowest transitions. The index is at 633 nm, from ε∞ in a finite field, with that spectrum's dispersion.", "check_against_measurements": {"summary": "Against measurements on dense films and bulk glasses of oxides and oxynitrides, this method's mean error, and its root-mean-square error in a change, were: density 1% low and 5% (45 cases); Young's modulus 18% low and 21% (29 cases); index 1% high and 3% (34 cases); dielectric constant κ 3% low and 37% (76 cases); Tauc gap 13% low and 23% (31 cases, and 1 with no value). Over amorphous materials of all sorts, they were 1% high and 2% for 50 bond lengths, and 1% high and 13% for 53 coordination numbers. No formation energy or thermal conductivity was compared.", "properties": {"density": {"bar": "met", "least_change_taken_as_resolved": "12%"}, "Young's modulus": {"bar": "missed, with an error in a change of 21% (23% among films), against a bar of 11% and 64% for predicting no change", "least_change_taken_as_resolved": "26%"}, "refractive index": {"bar": "missed, with an error in a change of 4.1% among films, against a bar of 3.5% and 19% for predicting no change", "least_change_taken_as_resolved": "7%"}, "dielectric constant κ": {"bar": "missed, with an error in a change of 37% (45% among films), against a bar of 15% and 90% for predicting no change", "least_change_taken_as_resolved": "57%"}, "Tauc gap": {"bar": "missed, with an error in a change of 23%, against a bar of 9% and 39% for predicting no change", "least_change_taken_as_resolved": "26%"}, "mean bond length": {"bar": "missed, with an error in a change of 2.7% among films, against a bar of 2% and 22% for predicting no change", "least_change_taken_as_resolved": "4%"}, "mean coordination number": {"bar": "missed, with an error in a change of 13% (15% among films), against a bar of 10% and 69% for predicting no change", "least_change_taken_as_resolved": "17%"}}}, "atoms_in_the_cell": {"Al": 16, "Hf": 8, "O": 62, "Si": 6, "Zr": 5}, "density_g_per_cm3": 5.148, "youngs_modulus_gpa": 139.359, "mean_coordination": 5.143, "mean_bond_length_angstrom": 1.925, "formation_energy_ev_per_atom": -3.348, "bulk_modulus_gpa": 114.606, "shear_modulus_gpa": 53.71, "failures": [], "structure_from_the_learned_potential": {"cubic_cell_side_angstrom": 10.421, "positions_angstrom": {"Al": [[9.178, 3.275, 5.651], [2.715, 5.376, 2.857], [9.598, 9.317, 7.743], [10.223, 7.432, 9.567], [6.367, 8.165, 9.93], [9.091, 9.311, 4.922], [4.057, 3.58, 4.708], [8.391, 1.813, 7.912], [2.165, 2.231, 2.259], [6.962, 0.215, 3.206], [6.346, 2.316, 6.033], [1.298, 3.936, 6.241], [10.271, 2.74, 0.141], [9.799, 0.816, 2.536], [9.181, 5.965, 7.246], [0.732, 10.094, 10.398]], "Hf": [[4.831, 7.712, 3.692], [2.503, 2.106, 8.938], [3.467, 9.458, 7.153], [7.735, 4.744, 0.03], [7.919, 0.598, 0.173], [0.813, 1.028, 5.617], [8.152, 7.729, 1.933], [2.992, 6.388, 6.654]], "O": [[3.829, 7.773, 5.522], [10.044, 4.731, 6.303], [6.347, 8.861, 8.345], [6.675, 4.167, 1.552], [2.802, 4.584, 5.52], [1.004, 5.9, 3.566], [2.669, 0.06, 5.637], [3.541, 9.389, 3.082], [0.789, 1.315, 9.801], [7.76, 3.133, 6.748], [9.799, 10.287, 1.037], [7.515, 5.806, 6.962], [4.294, 5.789, 9.822], [3.328, 0.28, 8.712], [3.954, 3.416, 8.733], [6.568, 1.267, 4.604], [7.222, 6.675, 10.353], [4.322, 4.914, 3.471], [8.207, 9.259, 3.296], [4.714, 8.632, 0.108], [8.591, 5.863, 2.698], [1.215, 3.673, 9.813], [1.767, 2.378, 7.062], [1.712, 5.065, 7.737], [3.249, 6.868, 2.051], [6.255, 6.934, 2.467], [9.561, 4.276, 0.887], [1.088, 8.472, 3.474], [3.116, 7.735, 8.194], [4.567, 2.216, 5.812], [6.035, 1.041, 10.153], [9.717, 5.352, 8.921], [0.519, 3.013, 4.775], [9.675, 7.551, 0.752], [6.422, 4.223, 9.074], [6.769, 1.076, 7.403], [2.034, 9.219, 0.935], [9.745, 0.5, 4.272], [1.332, 7.07, 5.867], [9.722, 1.825, 6.723], [8.507, 3.765, 4.049], [1.863, 4.011, 2.231], [1.47, 0.536, 2.823], [8.724, 0.122, 8.712], [5.816, 9.335, 3.97], [8.042, 1.206, 2.127], [6.077, 6.533, 4.944], [8.66, 2.497, 9.664], [9.499, 7.56, 4.774], [5.372, 0.715, 2.384], [7.975, 9.404, 6.336], [7.239, 9.177, 0.676], [1.334, 6.442, 9.91], [0.489, 9.024, 9.069], [0.154, 2.329, 1.922], [4.931, 5.472, 7.284], [9.368, 7.564, 7.969], [5.984, 4.115, 5.262], [5.192, 9.933, 6.35], [3.362, 2.24, 3.633], [0.078, 9.684, 6.292], [3.058, 1.725, 0.74]], "Si": [[4.922, 4.669, 8.824], [0.608, 7.245, 4.451], [6.197, 5.508, 6.176], [0.904, 5.076, 9.128], [2.013, 9.44, 2.596], [6.642, 9.881, 7.133]], "Zr": [[3.219, 7.297, 0.056], [4.533, 0.325, 0.661], [4.489, 0.6, 4.421], [10.116, 4.323, 2.852], [6.767, 5.037, 3.289]]}}, "structure_relaxed_by_dft": {"cubic_cell_side_angstrom": 10.389, "positions_angstrom": {"Al": [[9.144, 3.254, 5.621], [2.709, 5.354, 2.865], [9.575, 9.283, 7.701], [10.203, 7.418, 9.536], [6.34, 8.131, 9.912], [9.058, 9.29, 4.902], [4.057, 3.563, 4.699], [8.376, 1.81, 7.885], [2.151, 2.229, 2.262], [6.931, 0.225, 3.192], [6.327, 2.311, 6.027], [1.294, 3.927, 6.205], [10.254, 2.725, 0.137], [9.752, 0.815, 2.536], [9.153, 5.943, 7.213], [0.731, 10.062, 10.358]], "Hf": [[4.808, 7.692, 3.674], [2.497, 2.092, 8.899], [3.465, 9.41, 7.14], [7.747, 4.722, 0.0], [7.893, 0.601, 0.169], [0.825, 1.028, 5.572], [8.128, 7.696, 1.932], [2.983, 6.366, 6.643]], "O": [[3.82, 7.758, 5.519], [10.014, 4.719, 6.263], [6.309, 8.818, 8.324], [6.671, 4.135, 1.516], [2.795, 4.588, 5.475], [0.999, 5.881, 3.564], [2.667, 0.051, 5.638], [3.516, 9.352, 3.104], [0.774, 1.306, 9.745], [7.74, 3.132, 6.733], [9.773, 10.264, 1.036], [7.488, 5.805, 6.939], [4.311, 5.788, 9.816], [3.334, 0.263, 8.714], [3.93, 3.42, 8.727], [6.547, 1.267, 4.598], [7.217, 6.657, 10.333], [4.328, 4.873, 3.436], [8.189, 9.244, 3.272], [4.698, 8.616, 0.127], [8.565, 5.838, 2.678], [1.229, 3.653, 9.78], [1.771, 2.37, 7.02], [1.706, 5.044, 7.7], [3.229, 6.853, 2.067], [6.232, 6.912, 2.451], [9.558, 4.265, 0.875], [1.045, 8.451, 3.46], [3.106, 7.698, 8.192], [4.548, 2.209, 5.82], [6.02, 1.063, 10.088], [9.672, 5.303, 8.88], [0.516, 3.005, 4.737], [9.66, 7.545, 0.751], [6.418, 4.205, 9.025], [6.756, 1.073, 7.386], [2.024, 9.21, 0.945], [9.674, 0.53, 4.27], [1.323, 7.06, 5.858], [9.7, 1.818, 6.696], [8.464, 3.744, 4.03], [1.852, 4.001, 2.227], [1.452, 0.546, 2.869], [8.703, 0.109, 8.684], [5.808, 9.305, 3.958], [8.005, 1.215, 2.112], [6.032, 6.506, 4.92], [8.641, 2.498, 9.63], [9.439, 7.526, 4.761], [5.342, 0.707, 2.367], [7.959, 9.365, 6.328], [7.212, 9.152, 0.677], [1.323, 6.412, 9.879], [0.514, 8.996, 9.023], [0.155, 2.314, 1.91], [4.908, 5.452, 7.267], [9.352, 7.532, 7.942], [5.958, 4.092, 5.25], [5.18, 9.902, 6.331], [3.345, 2.232, 3.637], [0.091, 9.648, 6.248], [3.025, 1.723, 0.743]], "Si": [[4.915, 4.66, 8.808], [0.588, 7.223, 4.445], [6.174, 5.49, 6.156], [0.898, 5.049, 9.094], [1.995, 9.419, 2.606], [6.625, 9.845, 7.121]], "Zr": [[3.203, 7.286, 0.064], [4.517, 0.346, 0.629], [4.47, 0.592, 4.425], [10.085, 4.304, 2.844], [6.728, 4.996, 3.254]]}}, "run_times": ["melt and quench on the learned potential PET-MAD-S 1.6 (with VASP's single points, to correct its pressure), 6 runs (97 to 102 atoms): 5,084 to 9,630 s each on 4 vCPUs (AMD EPYC).", "r²SCAN+rVV10 relaxation in VASP, 6 runs (97 to 102 atoms): 201 to 287 s each on 16 vCPUs (AMD EPYC, Intel Xeon).", "r²SCAN response to a field in VASP, 4 runs (97 to 102 atoms): 818 to 2,342 s each on 16 vCPUs (AMD EPYC, Intel Xeon).", "r²SCAN+rVV10 force constants in VASP, 4 runs (97 to 102 atoms): 391 to 710 s each on 16 vCPUs (AMD EPYC, Intel Xeon).", "r²SCAN+rVV10 elastic constants in VASP, 6 runs (97 to 102 atoms): 630 to 1,405 s each on 16 vCPUs (AMD EPYC, Intel Xeon).", "HSE06 levels in VASP, 4 runs (97 to 102 atoms): 121 to 175 s each on 16 vCPUs (AMD EPYC, Intel Xeon).", "r²SCAN optical spectrum in VASP, 4 runs (97 to 102 atoms): 432 to 716 s each on 16 vCPUs (AMD EPYC, Intel Xeon)."]}